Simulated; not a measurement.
{"formula": "C20H10CoN12", "space_group": "P-1", "property": "band gap", "method": {"name": "HSE06, without phonons or spin–orbit coupling", "program": "dft", "known_error": "In our tests on 44 magnetic insulators of 3d metals, HSE06 missed the measured gap, mostly an edge of absorption, by 0.7 eV on average, and was usually too wide."}, "notes": ["Whether the gap is direct is judged in the zone of the magnetic cell, which is twice as large as the crystal's primitive cell and folds its bands.", "HSE06 can open a false gap in a magnetic chalcogenide, pnictide or intermetallic compound of V, Cr, Fe, Co or Ni that is really a metal, or make a real gap far too wide: in one of our tests three times the measured one.", "Excitations within a partly filled d shell can absorb light far below this gap.", "The remaining notes are on the crystal's structure and ground state.", "r²SCAN+rVV10 can choose the wrong magnetic order, or give one to a crystal that really has none."], "values": {"band_gap_eV": 3.54, "gap_type": "indirect, but nearly direct", "least_direct_gap_eV": 3.56}, "structure": {"cell": {"a": 7.148, "b": 7.852, "c": 9.207, "alpha": 75.11, "beta": 79.86, "gamma": 89.29}, "sites": [["Co", "1a", 0, 0, 0], ["C", "2i", 0.0591, 0.663, 0.7705], ["C", "2i", 0.1051, 0.5525, 0.6755], ["C", "2i", 0.1159, 0.8408, 0.7098], ["C", "2i", 0.2047, 0.6143, 0.5243], ["C", "2i", 0.2139, 0.9002, 0.5588], ["C", "2i", 0.261, 0.7892, 0.4623], ["C", "2i", 0.3136, 0.7219, 0.0957], ["C", "2i", 0.3507, 0.2741, 0.9229], ["C", "2i", 0.4601, 0.4523, 0.2061], ["C", "2i", 0.4762, 0.6312, 0.1289], ["N", "2i", 0.0987, 0.9841, 0.7705], ["N", "2i", 0.1784, 0.1227, 0.6673], ["N", "2i", 0.182, 0.8037, 0.0681], ["N", "2i", 0.2128, 0.1867, 0.9704], ["N", "2i", 0.2474, 0.0749, 0.5407], ["N", "2i", 0.4371, 0.3037, 0.2691], ["H", "2i", -0.0169, 0.6153, 0.8863], ["H", "2i", 0.0664, 0.4134, 0.717], ["H", "2i", 0.2372, 0.5204, 0.4561], ["H", "2i", 0.3185, 0.1657, 0.4453], ["H", "2i", 0.3375, 0.8383, 0.3467]], "relaxed_in": "r²SCAN+rVV10", "starting_structure": "a measured one from the Crystallography Open Database"}, "ground_state": {"method": "r²SCAN+rVV10", "program": "dft", "energy_above_hull_meV_per_atom": 325, "band_gap_eV": 1.36, "magnetic_order": "antiferromagnetic"}, "notes_on_the_results": {"notes": ["The remaining notes are on the crystal's structure and ground state.", "Its volume ends 6% smaller than in the measured structure from which it began. The calculation leaves out thermal and zero-point expansion."]}, "run_times": {"this_property": ["HSE06 single point with band energies (86 atoms, 8 k-points, bands at 4 k-points, spin-polarised): 2.1 min on 32 vCPUs (AMD EPYC)."]}}